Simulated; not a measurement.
{"material": "amorphous Ge₃₀Si₁₁Te₅₁S₈", "family": "selector and phase-change alloys", "design": {"base": "Te", "second": "Si", "second_percent": 11, "third": "Ge", "third_percent": 30, "fourth": "S", "fourth_percent": 8}, "nominal_atomic_percent": {"Ge": 30.0, "S": 8.0, "Si": 11.0, "Te": 51.0}, "method": "One cell of this glass, which learned potentials quenched from the melt and DFT then relaxed. One cell's values scatter about the glass's. The melts were cooled under a load, which was chosen to bring six trial glasses near their measured densities. So fast a quench leaves more disorder than a real glass has, and the composition may really crystallise or unmix. VASP then calculated the cells in r²SCAN+rVV10 at one k-point, without spin. A cell counts as relaxed if no force is over 0.15 eV/Å. A learned potential proposes how the ions follow a strain or a field, and directions in which it slides are pinned. That can leave one cell's modulus a fifth too high. The moduli are Voigt's averages, an upper bound. Neighbours are counted within 0.4 Å of the sum of their covalent radii but not across four-membered rings, and their means are over the atoms. The mean bond length averages each kind of bond's median. The formation energy is from the elements' crystals and molecules, whose runs had their own cutoff and k-meshes, with no correction. The electrons' responses are plain r²SCAN's. The spectrum is of independent electrons on a finer mesh, with the empty bands raised by HSE06's shift. Tauc's line is fitted where α is 100,000 to 400,000 per cm. The index is at 1550 nm, from that spectrum alone. The index leaves out the defects' absorption, below the Tauc gap or under 0.25 eV in r²SCAN. A nearly gapless cell's index can be a fifth from the others'.", "check_against_measurements": {"summary": "Against measurements on chalcogenide films and glasses, this method's mean error, and its root-mean-square error in a change, were: density 3% low and 4% (32 cases, and 1 with no value); Young's modulus 14% low and 20% (32 cases); index 7% high and 11% (18 cases); dielectric constant κ 4% high and 24% (8 cases, and 2 with no value); Tauc gap 22% low and 29% (27 cases). Over amorphous materials of all sorts, they were 1% high and 2% for 50 bond lengths, and 1% high and 13% for 53 coordination numbers. Between like materials the Tauc gap did no better than predicting no change. There were too few cases to judge dielectric constant κ. No formation energy or thermal conductivity was compared.", "properties": {"density": {"bar": "met", "least_change_taken_as_resolved": "10%"}, "Young's modulus": {"bar": "missed, with an error in a change of 20%, against a bar of 13% and 44% for predicting no change", "least_change_taken_as_resolved": "22%"}, "refractive index": {"bar": "missed, with an error in a change of 11%, against a bar of 3.5% and 22% for predicting no change", "least_change_taken_as_resolved": "13%"}, "mean bond length": {"bar": "missed, with an error in a change of 2.7% among films, against a bar of 2% and 22% for predicting no change", "least_change_taken_as_resolved": "4%"}, "mean coordination number": {"bar": "missed, with an error in a change of 13% (15% among films), against a bar of 10% and 69% for predicting no change", "least_change_taken_as_resolved": "17%"}}, "failed": {"Tauc gap, between like materials": "an error in a change of 29%, against a bar of 9% and 24% for predicting no change"}}, "atoms_in_the_cell": {"Ge": 30, "S": 8, "Si": 11, "Te": 51}, "density_g_per_cm3": 4.893, "youngs_modulus_gpa": 26.32, "mean_coordination": 2.86, "mean_bond_length_angstrom": 2.623, "formation_energy_ev_per_atom": -0.019, "bulk_modulus_gpa": 19.161, "shear_modulus_gpa": 10.354, "failures": [], "structure_from_the_learned_potential": {"cubic_cell_side_angstrom": 14.618, "positions_angstrom": {"Ge": [[6.054, 0.211, 13.995], [8.227, 11.538, 6.911], [0.221, 11.605, 3.567], [3.506, 13.577, 4.617], [0.109, 14.423, 7.482], [8.394, 5.658, 4.446], [1.233, 6.52, 7.81], [8.755, 5.471, 6.987], [10.123, 13.391, 0.922], [2.72, 3.889, 10.239], [14.385, 14.284, 13.42], [11.362, 8.599, 10.557], [1.976, 10.586, 12.631], [14.562, 7.938, 4.398], [6.144, 6.493, 0.239], [2.906, 12.81, 0.929], [12.353, 11.313, 13.288], [2.729, 9.836, 6.132], [12.307, 10.352, 2.798], [4.868, 7.962, 3.579], [4.212, 1.317, 12.771], [0.214, 3.455, 14.296], [0.916, 2.152, 9.882], [4.854, 3.983, 2.296], [11.636, 0.845, 8.258], [7.01, 3.557, 12.625], [9.476, 6.908, 10.552], [3.376, 5.418, 12.203], [2.295, 2.686, 6.547], [7.712, 13.869, 2.997]], "S": [[7.553, 0.451, 5.03], [7.956, 12.011, 13.183], [0.233, 11.008, 11.032], [8.47, 13.465, 8.089], [13.219, 2.502, 4.041], [10.528, 1.27, 6.37], [10.362, 1.484, 9.994], [10.493, 6.378, 1.33]], "Si": [[8.296, 10.536, 11.689], [9.289, 7.312, 2.853], [11.174, 4.596, 2.31], [12.894, 1.491, 2.166], [9.138, 14.277, 6.201], [14.554, 7.327, 11.459], [13.239, 4.569, 3.429], [5.85, 12.514, 13.236], [9.61, 3.415, 9.454], [0.32, 9.152, 10.048], [6.055, 11.254, 5.921]], "Te": [[0.497, 11.496, 0.085], [0.647, 5.044, 2.068], [4.688, 10.927, 0.125], [10.622, 10.646, 0.692], [14.264, 10.149, 5.784], [13.978, 8.414, 1.947], [5.806, 5.437, 4.553], [6.338, 11.561, 3.48], [11.675, 2.934, 0.446], [13.782, 2.326, 7.709], [4.797, 12.53, 10.938], [2.201, 0.027, 8.992], [12.494, 7.846, 12.808], [5.431, 0.506, 1.868], [12.676, 13.113, 8.461], [3.465, 4.889, 7.923], [7.404, 4.298, 0.615], [11.653, 13.991, 13.318], [0.78, 14.049, 4.962], [1.668, 7.205, 13.26], [3.217, 3.426, 14.058], [7.319, 8.43, 1.694], [2.396, 7.244, 5.016], [5.466, 8.871, 6.334], [9.536, 4.442, 11.805], [7.482, 3.436, 8.074], [9.369, 9.311, 7.795], [9.488, 3.423, 3.797], [2.566, 13.925, 12.805], [7.559, 7.31, 8.59], [12.958, 8.897, 8.495], [2.545, 8.621, 9.018], [10.017, 12.194, 5.116], [4.772, 2.121, 10.384], [3.819, 6.426, 1.373], [8.538, 8.229, 12.711], [11.878, 13.976, 2.891], [2.528, 3.164, 3.837], [11.095, 5.029, 8.164], [10.539, 8.851, 4.299], [13.212, 5.963, 5.521], [13.85, 1.88, 11.795], [10.652, 11.146, 10.953], [2.83, 10.876, 3.397], [8.256, 1.156, 13.105], [5.701, 6.81, 12.262], [14.402, 5.314, 10.018], [4.266, 12.6, 7.047], [0.538, 1.075, 1.056], [4.454, 1.684, 5.428], [6.57, 10.581, 9.879]]}}, "structure_relaxed_by_dft": {"cubic_cell_side_angstrom": 14.644, "positions_angstrom": {"Ge": [[6.097, 0.25, 14.025], [8.311, 11.567, 7.01], [0.182, 11.634, 3.564], [3.766, 13.682, 4.589], [0.267, 14.57, 7.406], [8.42, 5.585, 4.549], [1.118, 6.594, 7.712], [8.751, 5.699, 7.113], [10.251, 13.481, 0.804], [2.417, 4.139, 10.301], [14.617, 14.102, 13.676], [11.363, 8.55, 10.593], [2.086, 11.02, 12.663], [14.585, 7.929, 4.31], [6.065, 6.285, 0.225], [2.916, 12.6, 1.357], [12.351, 11.191, 13.256], [2.738, 9.778, 6.276], [12.278, 10.276, 2.749], [4.976, 7.93, 3.618], [4.067, 1.239, 12.879], [0.198, 3.416, 14.2], [0.905, 2.203, 9.908], [4.825, 3.995, 2.609], [11.793, 0.97, 8.252], [7.115, 3.701, 12.191], [9.333, 7.104, 10.79], [3.223, 5.355, 12.376], [2.322, 2.582, 6.566], [7.964, 13.783, 3.033]], "S": [[7.7, 0.404, 5.02], [7.949, 12.039, 13.195], [0.236, 11.185, 11.013], [8.543, 13.53, 8.165], [13.157, 2.478, 4.01], [10.568, 1.314, 6.412], [10.561, 1.606, 10.035], [10.325, 6.236, 1.245]], "Si": [[8.191, 10.437, 11.814], [9.188, 7.166, 2.825], [11.057, 4.492, 2.235], [12.885, 1.456, 2.143], [9.241, 14.299, 6.277], [14.641, 7.465, 11.594], [13.139, 4.536, 3.355], [5.871, 12.621, 13.246], [9.794, 3.507, 9.405], [0.341, 9.277, 10.163], [6.119, 11.272, 6.029]], "Te": [[0.436, 11.598, 0.148], [0.616, 4.991, 2.093], [4.681, 10.989, 0.086], [10.576, 10.718, 0.668], [14.172, 10.101, 5.722], [13.866, 8.272, 1.856], [5.787, 5.511, 4.776], [6.291, 11.661, 3.584], [11.588, 2.797, 0.401], [13.949, 2.473, 7.606], [5.01, 12.984, 10.913], [2.499, 0.431, 8.77], [12.487, 7.822, 12.848], [5.842, 0.621, 1.909], [12.898, 13.292, 8.534], [3.33, 4.89, 7.945], [7.233, 3.982, 0.222], [11.945, 13.964, 13.235], [0.977, 14.075, 4.95], [1.58, 7.091, 13.495], [3.084, 3.36, 14.207], [7.232, 8.313, 1.617], [2.404, 7.25, 5.012], [5.475, 8.86, 6.415], [9.823, 4.667, 11.708], [7.586, 3.524, 8.215], [9.363, 9.243, 7.613], [9.338, 3.326, 3.653], [2.385, 13.824, 12.248], [7.472, 7.652, 8.908], [13.016, 8.887, 8.592], [2.515, 8.616, 9.013], [10.144, 12.19, 5.227], [4.661, 2.326, 10.604], [3.794, 6.345, 1.518], [8.555, 8.223, 13.017], [12.029, 13.88, 2.8], [2.444, 3.188, 3.721], [11.208, 5.026, 8.008], [10.473, 8.778, 4.17], [13.248, 5.946, 5.444], [13.94, 1.813, 11.797], [10.54, 11.055, 10.978], [2.661, 10.633, 3.231], [8.144, 1.163, 12.729], [5.49, 6.719, 12.296], [14.481, 5.469, 10.106], [4.262, 12.619, 7.05], [0.569, 1.113, 1.099], [4.517, 1.632, 5.397], [6.296, 10.252, 10.194]]}}, "run_times": ["melt and quench on a learned NEP in LAMMPS, and an anneal on PET-MAD-S 1.6, 6 runs (100 atoms): 842 to 1,146 s each on 4 vCPUs (AMD EPYC, Intel Xeon).", "r²SCAN+rVV10 relaxation in VASP, 6 runs (100 atoms): 516 to 2,302 s each on 16 vCPUs (AMD EPYC, Intel Xeon).", "r²SCAN response to a field in VASP, 4 runs (100 atoms): 3,343 to 5,955 s each on 16 vCPUs (AMD EPYC).", "r²SCAN+rVV10 force constants in VASP, 4 runs (100 atoms): 552 to 932 s each on 16 vCPUs (AMD EPYC, Intel Xeon).", "r²SCAN+rVV10 elastic constants in VASP, 6 runs (100 atoms): 986 to 2,489 s each on 16 vCPUs (AMD EPYC, Intel Xeon).", "HSE06 levels in VASP, 4 runs (100 atoms): 157 to 200 s each on 16 vCPUs (AMD EPYC, Intel Xeon).", "r²SCAN optical spectrum in VASP, 4 runs (100 atoms): 597 to 982 s each on 16 vCPUs (AMD EPYC, Intel Xeon)."]}